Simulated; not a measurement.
{"formula": "C5H11MnNO6", "space_group": "Cc", "property": "relaxed structure and formation energy", "method": {"name": "r²SCAN+U+rVV10 (U = 1.7 eV on Mn)", "program": "dft", "known_error": "On molecular and organic crystals with hydrogen in our tests, none with a Hubbard U, it put 14 formation energies 0.1 eV per atom below their measured enthalpies, and made volumes 5% too small, on average. Its competing phases and elements may have used one too. Put on one zero, their energies agreed within 0.13 meV per atom in nine of ten, but about one magnetic run in fifty ended in another state."}, "notes": ["The hull is built from a list of measured and predicted phases of these elements, in the same method. Most of those were relaxed by a learned potential and then loosely by DFT, which in a few left the potential's cell as it was.", "The energies of the metals with a U, and of O₂, F₂ and Cl₂, each have a shift that is fitted to measured formation enthalpies.", "The formation energy leaves out zero-point energy, which matters with so much hydrogen, and in our tests those of compounds rich in N–H bonds lay 0.06 to 0.19 eV per atom below their measured enthalpies.", "An organic compound can lie far above the hull and still keep, since its bonds change only over high barriers.", "The groups are judged by their atoms' distances, and leave out bonds to metals.", "A label such as H1 counts that element's sites, in the structure's order.", "The formation energy is relative to N₂ molecules, H₂ molecules, Mn's fitted energy, graphite and O₂'s fitted energy.", "Our list of phases has no other structure of this formula, so none was compared.", "In our tests on oxides of divalent Mn or Ni, the gap in r²SCAN with a U was mostly too narrow, by up to 1.8 eV.", "r²SCAN+U+rVV10 can choose the wrong magnetic order, or give one to a crystal that really has none."], "caution": "Some of these results are doubtful; see the notes after them.", "values": {"formation_energy_eV_per_atom": -0.764, "energy_above_hull_meV_per_atom": 120, "band_gap_eV": 3.71, "gap_is_direct": true, "least_direct_gap_eV": 3.71, "density_g_per_cm3": 1.77, "volume_Å3_per_atom": 9.21, "magnetic_order": "antiferromagnetic", "kind_of_order_is_decided_in_this_method": true, "net_moment_μB_per_formula_unit": 0.0, "covalent_groups_of_non_metals_per_formula_unit": {"C2H8N": 1, "CHO2": 3}, "dimensions_of_bonding": 3, "is_polar": true, "nearest_neighbours_Å": {"N–H": 1.04, "H–C": 1.09, "C–O": 1.25, "Mn–O": 2.16}, "neighbours": {"N": "2 H at 1.04 Å (108° apart) and 2 C at 1.48 Å (C–N–C 113°)", "H1, H2, H3, H4, H5, H6, H7, H8 and H9": "1 C at 1.09 to 1.11 Å", "H10 and H11": "1 N at 1.04 Å, facing 1 O at 1.76 to 1.77 Å (N–H···O 169 to 174°)", "Mn": "6 O (2 at 2.16, 2 at 2.18 and 2 at 2.20 Å) [MnO₆ octahedron, angles 87 to 94°]", "C1, C3 and C4": "1 H at 1.10 to 1.11 Å and 2 O at 1.25 to 1.27 Å (O–C–O 124 to 125°)", "C2 and C5": "3 H at 1.09 Å and 1 N at 1.48 Å", "O1, O2, O3, O4, O5 and O6": "1 C at 1.25 to 1.27 Å and 1 Mn at 2.16 to 2.20 Å (C–O–Mn 122 to 126°)"}, "lowest_mixture_of_other_formulas": [{"formula": "(NH4)2CO3·H2O", "space_group": "Pnma", "share_of_atoms": 0.354, "formation_energy_eV_per_atom": -0.868, "structure_is_from": "OQMD"}, {"formula": "H2O", "space_group": "R-3", "share_of_atoms": 0.25, "formation_energy_eV_per_atom": -1.085, "structure_is_from": "the Materials Project"}, {"formula": "Mn(OH)2", "space_group": "P-3m1", "share_of_atoms": 0.208, "formation_energy_eV_per_atom": -1.465, "structure_is_from": "the Materials Project"}, {"formula": "C", "share_of_atoms": 0.188}], "energy_above_that_mixture_meV_per_atom": 120}, "measured": ["Measured at an unlisted temperature: a = 14.345 Å, b = 8.323 Å, c = 8.879 Å and β = 120.69° (Liu et al., The Journal of Physical Chemistry C, 2020; COD 1558582). The relaxed volume is 3.0% smaller. In the measured cell, the relaxed fractional coordinates put every atom but H within 0.14 Å of its measured place, and every H within 0.23 Å. A measured place of H is often rough, above all where it was found with X-rays, which hardly see H and put it too near the atom that it is bonded to.", "The calculation began from the structure of COD 1544762 (Jain et al., npj Quantum Materials, 2016, doi:10.1038/npjquantmats.2016.12).", "Measured: volume 9.50 Å³/atom (diffraction).", "Measured: volume 9.51 Å³/atom (185 K, diffraction)."], "structure": {"cell": {"a": 14.338, "b": 8.313, "c": 8.728, "beta": 121.8}, "sites": [["N", "4a", 0.0039, 0.1976, 0.0073], ["H", "4a", 0.0116, 0.3926, 0.8612], ["H", "4a", 0.0631, 0.2072, 0.8339], ["H", "4a", 0.0535, 0.336, 0.5186], ["H", "4a", 0.114, 0.3622, 0.199], ["H", "4a", 0.1129, 0.1676, 0.2863], ["H", "4a", 0.1766, 0.1968, 0.1595], ["H", "4a", 0.2701, 0.0425, 1.0295], ["H", "4a", 0.2964, 0.4369, 0.4468], ["H", "4a", 0.4179, 0.2626, 0.2275], ["H", "4a", 0.4418, 0.2531, 0.5212], ["H", "4a", 0.4914, 0.4265, 0.49], ["Mn", "4a", 0.3025, 0.2514, 0.7679], ["C", "4a", 0.0544, 0.2031, 0.5201], ["C", "4a", 0.1094, 0.2331, 0.1755], ["C", "4a", 0.2655, 0.4752, 0.005], ["C", "4a", 0.3298, 0.0281, 0.514], ["C", "4a", 0.4984, 0.2368, 0.3451], ["O", "4a", 0.1448, 0.1317, 0.6037], ["O", "4a", 0.2515, 0.3331, 0.948], ["O", "4a", 0.2467, 0.4752, 0.622], ["O", "4a", 0.3572, 0.1644, 0.5899], ["O", "4a", 0.3663, 0.03, 0.9237], ["O", "4a", 0.4629, 0.3682, 0.9358]], "relaxed_in": "r²SCAN+U+rVV10 (U = 1.7 eV on Mn)", "before_relaxation": {"source": "a measured one from the Crystallography Open Database", "space_group": "Cc", "cell": {"a": 14.315, "b": 8.311, "c": 8.914, "beta": 120.65}, "sites": [["N", "4a", 0, 0.1886, 0], ["H", "4a", 0.0055, 0.377, 0.861], ["H", "4a", 0.0495, 0.209, 0.825], ["H", "4a", 0.0735, 0.341, 0.519], ["H", "4a", 0.1095, 0.342, 0.184], ["H", "4a", 0.1125, 0.169, 0.267], ["H", "4a", 0.1595, 0.186, 0.137], ["H", "4a", 0.2455, 0.007, 0.984], ["H", "4a", 0.2675, 0.424, 0.42], ["H", "4a", 0.4215, 0.261, 0.239], ["H", "4a", 0.4475, 0.247, 0.534], ["H", "4a", 0.4905, 0.427, 0.498], ["Mn", "4a", 0.319, 0.2584, 0.785], ["C", "4a", 0.0712, 0.2088, 0.538], ["C", "4a", 0.1032, 0.2258, 0.164], ["C", "4a", 0.2735, 0.477, 0.011], ["C", "4a", 0.3285, 0.0268, 0.513], ["C", "4a", 0.4935, 0.2423, 0.342], ["O", "4a", 0.1635, 0.1465, 0.604], ["O", "4a", 0.2535, 0.3382, 0.944], ["O", "4a", 0.2653, 0.4662, 0.636], ["O", "4a", 0.3585, 0.1542, 0.596], ["O", "4a", 0.3668, 0.0381, 0.924], ["O", "4a", 0.4813, 0.3553, 0.938]]}}, "notes_on_the_results": {"notes": ["DFT reaches this structure both by itself and after a learned potential has taken the relaxation's first steps. No distortion of lower symmetry was looked for, except any that an order of spins or orbitals brings, so the crystal may be unstable against one.", "The relaxed crystal is itself among the listed phases, one from the Materials Project, and the Materials Project or the COD lists a sample in its space group.", "In rougher runs, whose k-points may differ, another magnetic order has nearly the lowest one's energy, and a gap in r²SCAN+U+rVV10 that is about 0.4 eV narrower.", "Occupations of the d shells' natural orbitals, out of 1 for each spin, with U = 1.7 eV on Mn: Mn, majority 1.00 × 3, 0.99 × 2 and minority 0.09, 0.08, 0.02 × 2, 0.01.", "The band gap is direct, at Γ. The valence bands are as high at the zone-boundary point k = (0, 0, 0.5), to within 0.01 eV. Here k is in the reciprocal axes of the conventional cell."]}, "run_times": {"relaxation_and_ground_state": ["The learned potential PET-OMat, first guess at the structure, which DFT may not use (48 atoms): 19 s on 4 vCPUs (Intel Xeon).", "r²SCAN+U+rVV10 single point, 14 runs (spin-polarised): from 13 s (48 atoms, 24 k-points, light settings) to 29 s (96 atoms, 18 k-points, light settings) on 16 vCPUs (AMD EPYC), summing to 4.7 min.", "r²SCAN+U+rVV10 relaxation, 4 runs (48 atoms, spin-polarised): from 34 s to 72 s (both of those: 96 k-points, 2 steps) on 16 vCPUs (AMD EPYC), summing to 3.3 min.", "r²SCAN+U+rVV10 single point with band energies, 2 runs (48 atoms, 96 k-points, spin-polarised): 92 s (bands at 53 k-points) and 2.2 min (bands at 120 k-points) on 16 vCPUs (AMD EPYC).", "Together these used 3.1 vCPU-hours."]}}